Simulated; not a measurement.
{"formula": "Ba8SrIn4N", "space_group": "I4/m", "property": "plasma frequency and Fermi velocity", "method": {"name": "r²SCAN", "program": "The DFT code and BoltzTraP2 26.3.1", "known_error": "In our tests on 28 metals, its plasma frequencies missed the measured ones by 13% in the median and were mostly too high, most of all in the magnets Fe and FeSn, at 1.7 and 2.6 times the measured."}, "notes": ["BoltzTraP2 interpolated the bands from 2130 irreducible k-points. The sums over the Fermi surface are at 300 K, without spin–orbit coupling. The plasma frequency is Drude's, unscreened. All electrons are taken to have one mean free path λ, which isn't calculated. Correlations that make electrons heavier are left out.", "These are the figures of the magnetic order that is given, and can change much with that order."], "caution": "The crystal's structure or ground state is in some doubt; see the notes after the results.", "structure": {"cell": {"a": 14.073, "c": 5.848}, "sites": [["Ba", "8h", 0.1132, 0.3592, 0], ["Ba", "8h", 0.3323, 0.5868, 0], ["Sr", "2a", 0, 0, 0], ["In", "8h", 0.1098, 0.7634, 0], ["N", "2b", 0, 0, 0.5]], "relaxed_in": "r²SCAN", "starting_structure": "a calculated one, made by putting other elements into a structure from the Materials Project or the Crystallography Open Database and relaxing it with the learned potential PET-OMat"}, "values": {"plasma_frequency_eV": 1.39, "rms_fermi_velocity_1e5_m_per_s": 2.15, "resistivity_times_mean_free_path_1e-16_ohm_m2": 64.4, "lowest_plasma_frequency_eV": 1.36, "highest_plasma_frequency_eV": 1.43, "resistivity_times_mean_free_path_along_best_axis_1e-16_ohm_m2": 53.5, "resistivity_times_mean_free_path_along_worst_axis_1e-16_ohm_m2": 71.7}, "ground_state": {"method": "r²SCAN", "program": "dft", "energy_above_hull_meV_per_atom": 24, "magnetic_order": "antiferromagnetic"}, "notes_on_the_results": {"notes": ["The plasma frequency is 1.36 eV in the ab plane and 1.43 along c, with a root mean square of 1.39. On their own k-mesh, these sums have 0.66 states per eV and atom at the Fermi level.", "The resistivity times λ is 71.7 × 10⁻¹⁶ Ω m² in the ab plane and 53.5 along c, with a harmonic mean of 64.4.", "The remaining notes are on the crystal's structure and ground state.", "Only some starts reach its moments, and DFT often gives such a metal moments that the real one lacks, so this one's may not be real."]}, "run_times": {"this_property": ["r²SCAN single point with band energies, 11 runs (14 atoms, 160 k-points, spin-polarised): from 67 s (bands at 50 k-points) to 3.0 min (bands at 710 k-points) on 16 vCPUs (AMD EPYC), summing to 25 min.", "BoltzTraP2, band interpolation and Boltzmann transport, 5 runs (14 atoms, 18 bands): from 2 s (50 irreducible k-points) to 19 s (2,130 irreducible k-points) on 4 vCPUs (AMD EPYC), summing to 32 s.", "Together these used 6.6 vCPU-hours."]}}